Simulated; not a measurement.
{"formula": "Y2RuPd", "space_group": "P4/mmm", "property": "optical response and colour of a metal", "method": {"name": "r²SCAN", "program": "dft", "known_error": "In our tests on 21 metals, its reflectance near 633 nm missed the measured one by 4 percentage points in the median, but by 19 to 28 in copper, TiN and AuAl₂, and in an earlier test by 38 in VN."}, "notes": ["The spectrum is that of independent particles, without local fields or spin–orbit coupling. The free electrons' damping isn't calculated, but taken as 0.1 eV. The transitions between bands are smeared by 0.1 eV, and their lifetimes, which would smooth peaks and dips, are left out.", "A reflectance is a flat surface's at normal incidence, and the colour is that of its mirror reflection in daylight. They and ε are means over polarisations. The film is free-standing and has that mean ε, and the sunlight is AM1.5G. The sphere is far smaller than the wavelength, and a value for a range is a mean over photon energy.", "The lowest plasmon is taken as the first energy at which ε₁ rises through zero with an ε₂ under 2, or under 5 if that zero is sharp. The strongest peak of energy loss can lie far higher. Over 8 eV ε₁ often grazes zero, so the plasmon can be many eV wide, and another zero could have counted. Its energy hasn't been tested against measurement."], "values": {"unscreened_plasma_energy_of_free_electrons_eV": 4.84, "least_unscreened_plasma_energy_over_polarisations_eV": 4.76, "polarisation_of_plasmon_and_onset": "none, as they are those of the mean ε", "lowest_plasmon_eV": 11.25, "interband_onset_eV": null, "reflectance_percent": {"450 nm": 46, "550 nm": 49, "633 nm": 46, "650 nm": 46}, "permittivity_at_633_nm": {"ε1": 0.56, "ε2": 13}, "interband_ε2": {"0.5 eV": 65, "0.75 eV": 34, "1 eV": 22, "1.25 eV": 19, "1.5 eV": 15, "2 eV": 13, "3 eV": 9.8, "5 eV": 8.6}, "colour_CIELAB": {"L*": 75, "a*": -2, "b*": 2, "C*": 3}, "sunlight_absorbed_by_an_opaque_piece_percent": 41, "daylight_through_a_10_nm_film_percent": 31, "width_of_hyperbolic_range_eV": 0.0, "absorption_of_a_small_sphere_in_water_um2_per_um3": {"400 to 700 nm": 20, "700 to 1350 nm": 7.6}, "mean_interband_ε2_from_800_to_2500_nm": 28}, "structure": {"cell": {"a": 4.855, "c": 3.457}, "sites": [["Y", "2e", 0, 0.5, 0.5], ["Ru", "1a", 0, 0, 0], ["Pd", "1c", 0.5, 0.5, 0]], "relaxed_in": "r²SCAN", "starting_structure": "a calculated one from the Open Quantum Materials Database"}, "ground_state": {"method": "r²SCAN", "program": "dft", "energy_above_hull_meV_per_atom": 43, "magnetic_order": "none"}, "notes_on_the_results": {"notes": ["The free electrons' plasma energy is 4.84 eV (4.8 across c and 5.0 along c). The mean ε₁ first rises through zero at 1.91 eV, but with an ε₂ of 13 that is too damped to count as a plasmon. The lowest zero that is sharp, or has little loss, is the plasmon at 11.25 eV.", "The mean ε₂ of the transitions between bands is already over 1 at 0.3 eV, the lowest energy that is looked at, so no onset is given. A clear window, in which it stays under 1 just above the plasmon, is looked for only where the plasmon lies under 5 eV.", "At 633 nm, by axis, ε is 1.3 + 13i across c and −0.91 + 14i along c. Depending on the polarisation, it reflects 45% across c and 49% along c, a contrast of 5 points by the unrounded values.", "The absorption of a small sphere of it in water has no strong, clear peak between 0.5 and 5 eV, but rises to 55 μm² per μm³ by 5 eV. The sphere's plasmon needs ε₁ near −3.5 and a small ε₂.", "From 3.47 eV to 4.18 eV, ε₁ is negative for one polarisation and positive for another, and that is the widest of several such stretches. But to count as hyperbolic it has to be larger in size than ε₂ in both, and no such range is 0.05 eV wide. Within that stretch it comes nearest at 3.60 eV, where ε is 2.8 + 9.5i across c and −1.4 + 11i along c.", "The remaining notes are on the crystal's structure and ground state.", "The crystal lies 43 meV per atom above another structure of this formula, one from OQMD in space group P4/mmm too but with its atoms arranged differently."]}, "run_times": {"this_property": ["r²SCAN single point with independent-particle optics (4 atoms, 700 k-points, 175-point k-mesh for the optics, 75 bands, k·p interpolation between the k-points): 61 s on 4 vCPUs (Intel Xeon)."]}}